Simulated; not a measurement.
{"formula": "AgInS2", "space_group": "I-42d", "property": "point defect", "of": {"defect": "In on Ag's site"}, "method": {"name": "HSE06 supercell at one k-point, with the atoms relaxed from where r²SCAN left them after a search in PBEsol, and corrected for its size, with r²SCAN's changes of energy in a larger supercell of 96 atoms", "program": "VASP 6.6.1, with our DFT code for the band gap and the permittivities, and pydefect 0.10.1 for the correction", "known_error": "This sort of defect wasn't checked systematically, but donors' levels deeper than 0.1 eV were 0.3 eV from measured ones on average, and anion vacancies' 0.5 eV; those tests had no larger supercell and no relaxation in the hybrid."}, "notes": ["Charges from +2 to 0 were calculated, in a supercell of 48 atoms whose images lie 10.9 Å apart. There, at one mean-value k-point, away from Γ, VASP relaxed ten defect structures with PBEsol, and then, with r²SCAN, the best at each charge that the defect held. A relaxation stops, often at its first step in the second functional, once it is predicted to gain under 4 meV more in the first or 8 meV in the second, and that gain is counted. One that runs out of steps may have up to 50 meV left. The size correction (after Kumagai and Oba) uses a static permittivity of 9.5 to 10.1 by axis.", "Only the nearest neighbours are listed, so longer bonds may be left out.", "The remaining notes are on the crystal's structure and ground state.", "r²SCAN puts Cu's and Ag's filled d levels too high, so such a compound's gap is typically 0.6 to 1.1 eV too narrow, and can close."], "caution": "Some of these results are doubtful; see the notes after them.", "structure": {"cell": {"a": 5.897, "c": 11.328}, "sites": [["Ag", "4a", 0, 0, 0], ["In", "4b", 0, 0, 0.5], ["S", "8d", 0.2618, 0.25, 0.125]], "relaxed_in": "r²SCAN", "starting_structure": "a measured one from the Crystallography Open Database"}, "values": {"host_band_gap_eV": 1.53, "stable_charges": [2, 1, 0], "further_charges_may_be_stable": true, "transition_levels": [{"charges": "+2/+1", "above_valence_band_eV": 1.43, "below_conduction_band_eV": 0.1}, {"charges": "+1/0", "above_valence_band_eV": null, "below_conduction_band_eV": null}]}, "ground_state": {"method": "r²SCAN", "program": "our DFT code", "energy_above_hull_meV_per_atom": 0, "magnetic_order": "none"}, "notes_on_the_results": {"notes": ["VASP then relaxed the perfect cell and four of the defect's structures in HSE06, on the same lattice. The perfect cell's atoms moved by up to 0.02 Å, which gained 0.03 eV, and the defect's structures were given the same moves beforehand. The valence-band top is the perfect cell's highest level, moved by r²SCAN's step from its k-point to the true top. The gap of 1.53 eV is HSE06's by our DFT code on r²SCAN's structure, plus the 0.06 eV by which relaxing widened it at the cell's k-point.", "With r²SCAN, VASP also relaxed the states that are stable or nearly so in a larger supercell, of 96 atoms whose images lie 13.7 Å apart, and corrected them likewise. That changed their energies by +0.02 eV at +2, −0.01 eV at +1 and 0.00 eV at 0. HSE06 wasn't run in that cell, and its energies at those charges are given the same changes.", "As the Fermi level rises through the gap, the defect's charge goes from +2 to +1, then 0. (+2/+1) lies 1.43 eV above the valence-band top and 0.10 eV below the conduction-band bottom. (+1/0) isn't settled: at a charge of 0, a further electron may well be held like the one before it, but this method can't show by how much. It isn't known whether the defect can turn negative.", "Counting from the valence-band top, the study from r²SCAN's energies, in HSE06's gap of 1.47 eV on r²SCAN's structure, has (+2/+1) at 1.20 eV; (+1/0) not settled. That study's energy at a charge of +1 isn't plain r²SCAN's, whose self-interaction tends to spread a carrier. The trapped electron's energy is taken from its orbital, as calculated in the same structure without that carrier. Not all of that study's levels are settled.", "At a charge of +2, it has 4 S at 2.49 Å, where Ag had 4 S at 2.57 Å. At a charge of +1, with one unpaired electron and 36% of the atoms' spin on one In, it has 4 S at 2.64 Å, where Ag had 4 S at 2.57 Å.", "The defect's own relaxation in HSE06 gained 0.01 eV at +2, 0.04 eV at +1 and 0.01 eV at 0.", "These further numbers aren't settled. By HSE06's own states, at +2, +1 and 0, (+1/0) lies 0.01 eV inside the conduction band."]}, "run_times": {"this_property": ["Our DFT code, r²SCAN single point (8 atoms, 75 k-points): 8 s on 4 vCPUs (Intel Xeon).", "Our DFT code, HSE06 single point with band energies (8 atoms, 75 k-points, bands at 2 k-points): 42 s on 16 vCPUs (AMD EPYC).", "Our DFT code, r²SCAN single point with band energies (8 atoms, 5×5×5 k-mesh, bands at 4 k-points): 10 s on 4 vCPUs (AMD EPYC).", "Our DFT code, r²SCAN DFPT Γ-point phonons, permittivity and Born charges with their ground state (8 atoms, 147 k-points, further k-points of its own for the field's response): 46 s on 16 vCPUs (Intel Xeon).", "pydefect, finite-size charge corrections, 16 runs: 1 to 6 s each on 4 vCPUs, summing to 38 s.", "Its runs, timed or not, include those on the perfect crystal, and the semilocal search for the defect's structures."]}}